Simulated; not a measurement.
{"material": "amorphous SiO₂/largely crystalline HfO₂ with an oxide layer of 75% Li and 25% Ca", "family": "dipole layers between amorphous silica and largely crystalline hafnia", "design": {"dopant": "Li", "codopant": "Ca", "share": 25}, "added_cations_1e14_per_cm2": {"Ca": 1.81, "Li": 5.44}, "method": "Learned potentials made this structure. NEP89 quenched the two films, and PET-MAD relaxed them, and then, with every mass set to 25 u, melted the middle of the stack at 5000 K, held it at 3200 K for 4.5 ps, cooled it to 1400 K in 9 ps and then to 100 K, and relaxed it. r²SCAN at 500 eV (PAW, Γ point, dipole correction) then relaxed it for up to 12 steps, towards 0.12 eV/Å. Atoms tagged 0 stayed where the potentials put them, and those tagged 2 moved as one body. The undoped stacks' and crystalline oxides' values were calculated beforehand in the DFT code, with the same PAW files. A threshold shift is the vacuum step of a blank, which is the same stack with a layer of HfO₂, less this stack's.", "check_against_measurements": "This method missed its check: for six elements, differences between mean shifts were 0.32 V off, where 0.25 was allowed and predicting no change gives 0.44. That supports a large change's direction, and not its size. The other quantities are unchecked. No measured shift was compared for Ca. No measured shift was compared for Li.", "limits": "There is no silicon channel, gate metal or fixed charge, and the layer was put at the interface by hand. The potentials have no explicit long-range electrostatics. PET-MAD's energies favour large dipoles more than r²SCAN's do, so it probably exaggerates differences between layers. The slab's free faces can set its gap. The melt's height is fixed by an assumed volume for each oxide, which the added thickness mostly repeats.", "note": "This is one small glass. Its step scatters from glass to glass by 0.6 to 1.2 V, depending on the layer, so only the mean of many is a prediction. A state's shares are as the DFT code divides it among the atoms, and another division would give other shares.", "zero_of_the_shifts": "The blank only adds HfO₂ to HfO₂, which should shift nothing, yet its vacuum step lies 0.26 ± 0.05 V from that of the stack with no layer, for an unknown cause. So the zero of these shifts is unsure by about that much, and those from the blank were mostly more negative than the measured ones.", "threshold_shift_of_all_cells_V": {"mean": -0.872, "standard_error": 0.086, "cells": 127, "mean_from_the_stack_with_no_layer": -0.613}, "r2SCAN": {"vacuum_step_hafnia_less_silica_eV": -0.603, "slab_gap_eV": 4.512, "highest_filled_state_shares": {"O": 0.92, "Si": 0.0, "Hf": 0.04, "Ca": 0.03, "Li": 0.01}, "lowest_empty_state_shares": {"O": 0.49, "Si": 0.04, "Hf": 0.32, "Ca": 0.03, "Li": 0.12}, "threshold_shift_V": -0.763, "largest_force_left_eV_per_angstrom": 0.104, "dopants": {"Ca": {"effective_coordination_number": 4.49, "oxygen_bond_angstrom": 2.318, "share_of_its_oxygens_on_Si": 0.62, "share_of_its_oxygens_on_Hf": 0.5}, "Li": {"effective_coordination_number": 2.94, "oxygen_bond_angstrom": 1.935, "share_of_its_oxygens_on_Si": 0.69, "share_of_its_oxygens_on_Hf": 0.38}}, "Si_O_Si_bridges": 44, "oxygens_on_one_Si": 8, "O_O_bonds": 0}, "structure_from_the_learned_potentials": {"cell_angstrom": [10.5, 10.5, 28.0], "elements": "O O O O O Si Si O Si Si Si Si O O O O O O Si O O O Si O Si Si O Si Si O O O O O O Si O O O O Si O O O O Si Si Si O O O Si Si Si O O O O O O O Si O O O Si O O Si Si O O Hf O O O Hf Hf O O O O Hf O O Hf O O Hf O Hf O O O Hf O O O O O Hf Hf O O O O O O O Hf O O O O O O O Hf Hf Hf Hf O O O O O Hf O O Hf Hf O O Hf Hf O O Hf Hf O Hf Hf O O O O Ca Li O O Ca O Li Li Li Li Li", "tags": "0001110111010010110000111011001110100011000101001010110000100111100011111221121121211121112222111222211222222112111211222111222222121121121112211111111111111", "positions_angstrom": [[0.65, 7.372, 8.853], [7.923, 1.244, 9.082], [8.606, 9.774, 6.069], [0.639, 1.449, 11.426], [2.222, 0.245, 13.81], [7.978, 6.589, 10.214], [7.054, 9.508, 6.512], [6.964, 6.855, 11.424], [8.178, 2.816, 9.431], [6.016, 6.298, 12.619], [3.577, 5.791, 7.444], [3.111, 9.898, 12.708], [9.646, 9.429, 8.377], [1.666, 3.479, 5.517], [9.012, 7.848, 10.39], [0.365, 2.667, 7.615], [0.221, 4.132, 12.122], [2.575, 5.81, 11.512], [6.63, 6.561, 7.247], [2.725, 1.775, 7.138], [2.504, 6.864, 6.845], [7.392, 6.573, 8.692], [1.995, 1.918, 14.203], [0.485, 1.955, 14.878], [5.605, 3.54, 11.257], [6.426, 0.661, 8.819], [7.264, 0.466, 12.474], [9.289, 4.929, 12.275], [10.016, 9.482, 6.808], [9.395, 3.806, 5.744], [9.603, 2.914, 10.139], [8.842, 5.317, 10.712], [2.75, 10.398, 11.216], [0.58, 0.2, 6.626], [5.258, 2.203, 12.12], [1.262, 1.297, 7.628], [8.175, 3.65, 8.057], [7.003, 2.709, 5.818], [6.908, 3.332, 10.331], [4.321, 3.975, 10.381], [0.353, 3.848, 6.468], [1.536, 0.612, 9.057], [5.041, 6.431, 7.536], [5.676, 0.432, 10.247], [3.737, 4.37, 6.698], [3.21, 6.804, 12.721], [5.783, 1.675, 6.127], [3.136, 2.977, 6.133], [8.353, 3.892, 13.059], [4.432, 2.27, 5.4], [4.704, 10.257, 12.801], [7.929, 3.869, 6.471], [2.89, 4.728, 10.303], [1.324, 0.243, 10.599], [6.676, 9.743, 8.084], [6.801, 7.912, 6.342], [5.627, 1.62, 7.762], [6.175, 0.134, 5.685], [5.026, 6.405, 16.906], [0.434, 5.36, 7.085], [0.163, 8.031, 6.392], [10.219, 8.502, 9.545], [0.424, 9.382, 10.706], [5.708, 4.698, 12.38], [4.704, 7.155, 12.248], [0.928, 6.899, 7.298], [2.892, 5.455, 8.875], [7.207, 5.324, 6.36], [5.816, 0.634, 11.89], [0.48, 3.013, 10.98], [1.75, 3.577, 10.17], [3.125, 5.95, 14.059], [10.421, 2.423, 17.096], [1.588, 0.083, 20.587], [10.332, 8.188, 22.597], [6.892, 3.964, 18.566], [6.815, 7.77, 17.322], [3.335, 1.5, 21.07], [1.556, 6.453, 17.025], [10.345, 1.226, 18.879], [6.837, 0.13, 22.542], [10.34, 9.172, 18.732], [10.333, 6.748, 21.074], [6.828, 6.496, 18.885], [6.715, 2.273, 15.1], [8.618, 5.006, 18.413], [5.084, 7.863, 20.783], [3.306, 9.163, 18.708], [1.584, 10.306, 18.519], [5.096, 1.124, 16.975], [5.085, 9.336, 22.172], [8.596, 5.334, 20.588], [3.335, 0.13, 22.543], [8.582, 7.86, 20.786], [3.372, 2.469, 17.226], [3.354, 1.203, 18.925], [8.692, 3.698, 16.689], [6.831, 8.189, 22.6], [5.084, 2.614, 20.78], [6.836, 5.379, 22.542], [5.085, 4.086, 22.171], [1.595, 5.004, 18.447], [8.588, 6.395, 16.873], [10.338, 5.379, 22.547], [3.335, 5.381, 22.545], [3.336, 8.19, 22.598], [8.596, 0.083, 20.588], [1.587, 5.333, 20.588], [10.337, 0.128, 22.545], [10.322, 7.719, 17.355], [10.332, 3.909, 18.623], [8.585, 2.612, 20.785], [3.353, 6.489, 18.923], [8.58, 8.868, 16.906], [2.599, 8.342, 12.866], [1.584, 7.861, 20.787], [9.513, 6.236, 13.188], [3.306, 7.702, 17.33], [3.333, 6.751, 21.072], [6.832, 6.75, 21.074], [1.585, 9.336, 22.173], [1.54, 8.906, 16.806], [5.055, 3.672, 16.882], [3.354, 3.961, 18.729], [5.09, 0.087, 20.587], [10.337, 2.939, 22.595], [8.585, 9.334, 22.172], [6.833, 2.94, 22.596], [1.588, 2.611, 20.783], [1.587, 4.085, 22.172], [8.587, 10.376, 18.433], [3.337, 2.939, 22.597], [5.072, 8.863, 16.914], [5.104, 5.023, 18.434], [6.834, 1.502, 21.072], [6.842, 9.181, 18.728], [8.681, 1.164, 16.882], [8.588, 4.085, 22.172], [5.096, 10.324, 18.471], [6.876, 1.192, 18.865], [6.858, 2.442, 17.028], [10.336, 1.498, 21.071], [5.086, 5.336, 20.586], [1.637, 3.62, 16.912], [1.62, 1.069, 17.01], [10.282, 6.466, 18.926], [8.43, 1.775, 13.843], [1.753, 4.664, 13.288], [2.34, 2.931, 13.032], [6.422, 6.405, 14.161], [8.164, 5.182, 14.9], [3.332, 2.118, 15.17], [5.149, 1.15, 15.057], [9.568, 7.846, 12.337], [1.432, 10.322, 15.556], [4.132, 3.171, 13.589], [4.765, 5.828, 15.098]]}, "structure_after_r2SCAN": {"cell_angstrom": [10.5, 10.5, 28.0], "elements": "O O O O O Si Si O Si Si Si Si O O O O O O Si O O O Si O Si Si O Si Si O O O O O O Si O O O O Si O O O O Si Si Si O O O Si Si Si O O O O O O O Si O O O Si O O Si Si O O Hf O O O Hf Hf O O O O Hf O O Hf O O Hf O Hf O O O Hf O O O O O Hf Hf O O O O O O O Hf O O O O O O O Hf Hf Hf Hf O O O O O Hf O O Hf Hf O O Hf Hf O O Hf Hf O Hf Hf O O O O Ca Li O O Ca O Li Li Li Li Li", "tags": "0001110111010010110000111011001110100011000101001010110000100111100011111221121121211121112222111222211222222112111211222111222222121121121112211111111111111", "positions_angstrom": [[0.65, 7.372, 8.853], [7.923, 1.244, 9.082], [8.606, 9.774, 6.069], [0.634, 1.422, 11.421], [2.111, 0.122, 13.618], [7.99, 6.578, 10.196], [7.054, 9.508, 6.512], [7.041, 6.946, 11.468], [8.204, 2.807, 9.421], [6.032, 6.294, 12.581], [3.577, 5.791, 7.444], [3.109, 9.83, 12.591], [9.646, 9.429, 8.377], [1.666, 3.479, 5.517], [9.026, 7.81, 10.381], [0.365, 2.667, 7.615], [0.243, 4.189, 12.025], [2.518, 5.754, 11.473], [6.63, 6.561, 7.247], [2.725, 1.775, 7.138], [2.504, 6.864, 6.845], [7.392, 6.573, 8.692], [1.934, 1.773, 14.058], [0.412, 1.805, 14.684], [5.656, 3.509, 11.26], [6.426, 0.661, 8.819], [7.261, 0.251, 12.415], [9.224, 4.781, 12.206], [10.016, 9.482, 6.808], [9.395, 3.806, 5.744], [9.646, 2.888, 10.094], [8.739, 5.233, 10.66], [2.793, 10.359, 11.106], [0.58, 0.2, 6.626], [5.323, 2.157, 12.107], [1.262, 1.297, 7.628], [8.175, 3.65, 8.057], [7.003, 2.709, 5.818], [6.896, 3.283, 10.276], [4.348, 3.995, 10.446], [0.353, 3.848, 6.468], [1.536, 0.612, 9.057], [5.041, 6.431, 7.536], [5.654, 0.408, 10.223], [3.737, 4.37, 6.698], [3.196, 6.74, 12.63], [5.783, 1.675, 6.127], [3.136, 2.977, 6.133], [8.417, 3.559, 12.852], [4.432, 2.27, 5.4], [4.686, 10.23, 12.773], [7.929, 3.869, 6.471], [2.892, 4.686, 10.282], [1.328, 0.227, 10.584], [6.676, 9.743, 8.084], [6.801, 7.912, 6.342], [5.627, 1.62, 7.762], [6.175, 0.134, 5.685], [5.034, 6.018, 16.651], [0.434, 5.36, 7.085], [0.163, 8.031, 6.392], [10.219, 8.498, 9.557], [0.438, 9.382, 10.689], [5.886, 4.669, 12.373], [4.689, 7.022, 12.09], [0.928, 6.899, 7.298], [2.892, 5.455, 8.875], [7.207, 5.324, 6.36], [5.828, 0.568, 11.856], [0.511, 2.99, 10.964], [1.793, 3.502, 10.129], [3.116, 5.934, 13.998], [10.417, 2.074, 16.861], [1.598, -0.33, 20.294], [10.342, 7.776, 22.305], [6.901, 3.578, 18.316], [6.817, 7.371, 16.988], [3.345, 1.087, 20.778], [1.548, 6.062, 16.738], [10.347, 0.821, 18.582], [6.846, -0.283, 22.249], [10.34, 8.771, 18.423], [10.343, 6.336, 20.781], [6.837, 6.112, 18.587], [6.728, 2.145, 14.865], [8.625, 4.639, 18.145], [5.093, 7.45, 20.491], [3.305, 8.765, 18.406], [1.581, 9.908, 18.216], [5.123, 0.744, 16.677], [5.094, 8.923, 21.88], [8.605, 4.922, 20.295], [3.344, -0.282, 22.251], [8.591, 7.448, 20.493], [3.382, 2.102, 17.011], [3.364, 0.789, 18.637], [8.7, 3.322, 16.461], [6.84, 7.776, 22.307], [5.094, 2.201, 20.488], [6.846, 4.966, 22.25], [5.094, 3.673, 21.878], [1.6, 4.633, 18.176], [8.555, 6.0, 16.58], [10.347, 4.967, 22.255], [3.344, 4.968, 22.252], [3.345, 7.778, 22.305], [8.605, -0.33, 20.295], [1.596, 4.92, 20.296], [10.346, -0.284, 22.252], [10.317, 7.323, 17.045], [10.34, 3.529, 18.376], [8.594, 2.199, 20.492], [3.351, 6.095, 18.627], [8.592, 8.486, 16.585], [2.641, 8.28, 12.758], [1.594, 7.448, 20.494], [9.204, 6.037, 13.191], [3.299, 7.314, 17.03], [3.343, 6.338, 20.78], [6.842, 6.337, 20.781], [1.594, 8.923, 21.88], [1.544, 8.518, 16.505], [5.055, 3.295, 16.66], [3.355, 3.572, 18.493], [5.099, -0.326, 20.294], [10.346, 2.526, 22.302], [8.595, 8.922, 21.88], [6.842, 2.527, 22.304], [1.597, 2.199, 20.491], [1.597, 3.672, 21.88], [8.592, 9.973, 18.119], [3.346, 2.526, 22.304], [5.058, 8.48, 16.605], [5.102, 4.652, 18.178], [6.843, 1.089, 20.779], [6.85, 8.788, 18.391], [8.671, 0.781, 16.564], [8.598, 3.672, 21.879], [5.099, 9.916, 18.163], [6.889, 0.788, 18.583], [6.86, 2.083, 16.823], [10.346, 1.085, 20.778], [5.095, 4.923, 20.294], [1.65, 3.246, 16.676], [1.626, 0.687, 16.708], [10.277, 6.079, 18.626], [8.527, 1.502, 13.769], [1.742, 4.605, 13.274], [2.289, 2.862, 12.945], [6.396, 6.446, 14.128], [7.869, 4.692, 14.729], [3.332, 1.868, 14.948], [5.177, 0.934, 14.79], [8.596, 7.663, 12.557], [1.49, 9.928, 15.296], [4.089, 2.908, 13.507], [4.731, 5.642, 14.886]]}, "run_times": ["melt and quench of 2 cells with the learned potential PET-MAD, 64 runs (157 atoms): 1,968 to 5,883 s each on 4 vCPUs (AMD EPYC, Intel Xeon).", "r²SCAN relaxation, 127 runs (157 atoms): 94 to 970 s each on 16 vCPUs (AMD EPYC, Intel Xeon).", "HSE06 single point, 4 runs (157 atoms): 369 to 795 s each on 16 vCPUs (AMD EPYC, Intel Xeon)."]}